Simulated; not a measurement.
{"formula": "C2H9Cl2N5", "space_group": "P2_1/c", "property": "refractive index and optical absorption", "method": {"name": "r²SCAN+rVV10 by independent particles, moved to HSE06's gap, without excitons, local fields, phonons or spin–orbit coupling", "program": "dft", "known_error": "In our tests on three crystals of molecules or rare-gas atoms the refractive index was 6 to 9% too high, partly because their relaxed cells are denser than the measured ones."}, "notes": ["Local fields, which are strong in a molecule or a molecular ion, would lower the index most along its bonds, and can halve the birefringence.", "The onsets rest on HSE06's gap, which is too narrow in such crystals, and leave out excitons, which lower a real edge and so take back much of that error, or reverse it. In our two tests, that gap lay 0.3 and 0.4 eV above the measured edge of absorption.", "The remaining notes are on the crystal's structure and ground state.", "In a crystal of molecules, the gap in r²SCAN+rVV10 was typically 35 to 45% narrower than by G₀W₀ in our tests."], "values": {"refractive_index_at_long_wavelengths": 1.71, "electronic_permittivity": 2.92, "refractive_index_at_589_nm": 1.74, "refractive_index_at_589_nm_by_polarisation": {"at 27° from c": 1.61, "along b": 1.79, "at 34° from a": 1.81}, "birefringence_at_long_wavelengths": 0.181, "birefringence_at_589_nm": 0.195, "abbe_number": 38, "onset_of_direct_absorption_at_1_per_μm_eV": 5.25, "onset_above_band_gap_eV": 0.12, "onset_of_direct_absorption_at_10_per_μm_eV": 5.52, "direct_absorption_at_589_nm_per_μm": 0, "efficiency_of_an_ideal_solar_cell_0.5_μm_thick_by_direct_absorption_percent": 0.0}, "structure": {"cell": {"a": 6.317, "b": 16.903, "c": 6.488, "beta": 96.33}, "sites": [["C", "4e", 0.0527, 0.0935, 0.1838], ["C", "4e", 0.3575, 0.1831, 0.2565], ["H", "4e", 0.0419, 0.5152, 0.8057], ["H", "4e", 0.0557, 0.2129, 0.1371], ["H", "4e", 0.1435, 0.6219, 0.5748], ["H", "4e", 0.2171, 0.0488, 0.4511], ["H", "4e", 0.2182, 0.5381, 0.4336], ["H", "4e", 0.2902, 0.1983, 0.759], ["H", "4e", 0.3566, 0.6443, 0.1186], ["H", "4e", 0.4837, 0.0708, 0.2544], ["H", "4e", 0.4435, 0.7231, 0.7074], ["N", "4e", 0.1199, 0.0374, 0.3167], ["N", "4e", 0.1165, 0.5843, 0.4515], ["N", "4e", 0.1535, 0.1651, 0.1809], ["N", "4e", 0.4026, 0.241, 0.7891], ["N", "4e", 0.5054, 0.1289, 0.293], ["Cl", "4e", 0.1224, 0.6849, 0.8713], ["Cl", "4e", 0.3714, 0.0542, 0.7683]], "relaxed_in": "r²SCAN+rVV10", "starting_structure": "a measured one from the Crystallography Open Database"}, "ground_state": {"method": "r²SCAN+rVV10", "program": "dft", "energy_above_hull_meV_per_atom": 47, "magnetic_order": "none"}, "notes_on_the_results": {"notes": ["Every transition is moved up by 0.91 eV, which makes the least direct gap 5.13 eV, as in HSE06. That is also its band gap.", "The transition across r²SCAN+rVV10's least direct gap, at Γ, is weak: its Kane energy 2|p|²/m is 0.06 eV, as a mean over polarisations. That is summed over the 2 transitions within about 0.03 eV of the lowest. The first transition at that point whose mean Kane energy is 1 eV or more lies 0.89 eV higher.", "Some polarisation reaches 1 per μm at 5.21 eV, and at 5.33 eV all of them do, a spread of 0.12 eV. The first polarisation lies at 39° from a and the last along c, 44° apart.", "Up to 12 eV, the mean ε₂, smoothed by 0.1 eV, has peaks of 2.3 at 6.4 eV, 2.2 at 7.0 eV and 3.3 at 10.5 eV."]}, "run_times": {"this_property": ["HSE06 single point with band energies (72 atoms, 10 k-points, bands at 7 k-points): 34 s on 32 vCPUs (Intel Xeon).", "r²SCAN+rVV10 single point with independent-particle optics (72 atoms, 30 k-points, 282 bands, k·p interpolation between the k-points): 81 s on 16 vCPUs (Intel Xeon).", "r²SCAN+rVV10 single point with independent-particle optics (72 atoms, 30 k-points, 1 k-point for the optics, 107 empty bands): 53 s on 16 vCPUs (Intel Xeon).", "Together these used 54 vCPU-minutes."]}}